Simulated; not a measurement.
{"material": "amorphous SiO₂/largely crystalline HfO₂ with an oxide layer of 75% Be and 25% Ta", "family": "dipole layers between amorphous silica and largely crystalline hafnia", "design": {"dopant": "Be", "codopant": "Ta", "share": 25}, "added_cations_1e14_per_cm2": {"Be": 5.44, "Ta": 1.81}, "method": "Learned potentials made this structure. NEP89 quenched the two films, and PET-MAD relaxed them, and then, with every mass set to 25 u, melted the middle of the stack at 5000 K, held it at 3200 K for 4.5 ps, cooled it to 1400 K in 9 ps and then to 100 K, and relaxed it. r²SCAN at 500 eV (PAW, Γ point, dipole correction) then relaxed it for up to 12 steps, towards 0.12 eV/Å. Atoms tagged 0 stayed where the potentials put them, and those tagged 2 moved as one body. The undoped stacks' and crystalline oxides' values were calculated beforehand in the DFT code, with the same PAW files. A threshold shift is the vacuum step of a blank, which is the same stack with a layer of HfO₂, less this stack's.", "check_against_measurements": "This method missed its check: for six elements, differences between mean shifts were 0.32 V off, where 0.25 was allowed and predicting no change gives 0.44. That supports a large change's direction, and not its size. The other quantities are unchecked. No measured shift was compared for Be.", "limits": "There is no silicon channel, gate metal or fixed charge, and the layer was put at the interface by hand. The potentials have no explicit long-range electrostatics. PET-MAD's energies favour large dipoles more than r²SCAN's do, so it probably exaggerates differences between layers. The slab's free faces can set its gap. The melt's height is fixed by an assumed volume for each oxide, which the added thickness mostly repeats.", "note": "This is one small glass. Its step scatters from glass to glass by 0.6 to 1.2 V, depending on the layer, so only the mean of many is a prediction. A state's shares are as the DFT code divides it among the atoms, and another division would give other shares.", "zero_of_the_shifts": "The blank only adds HfO₂ to HfO₂, which should shift nothing, yet its vacuum step lies 0.26 ± 0.05 V from that of the stack with no layer, for an unknown cause. So the zero of these shifts is unsure by about that much, and those from the blank were mostly more negative than the measured ones.", "threshold_shift_of_all_cells_V": {"mean": 0.172, "standard_error": 0.075, "cells": 128, "mean_from_the_stack_with_no_layer": 0.437}, "r2SCAN": {"vacuum_step_hafnia_less_silica_eV": -2.339, "slab_gap_eV": 3.499, "highest_filled_state_shares": {"O": 0.95, "Si": 0.03, "Hf": 0.0, "Be": 0.02, "Ta": 0.0}, "lowest_empty_state_shares": {"O": 0.35, "Si": 0.01, "Hf": 0.07, "Be": 0.01, "Ta": 0.55}, "threshold_shift_V": 1.565, "largest_force_left_eV_per_angstrom": 0.11, "dopants": {"Be": {"effective_coordination_number": 3.21, "oxygen_bond_angstrom": 1.595, "share_of_its_oxygens_on_Si": 0.69, "share_of_its_oxygens_on_Hf": 0.25}, "Ta": {"effective_coordination_number": 5.95, "oxygen_bond_angstrom": 2.004, "share_of_its_oxygens_on_Si": 0.5, "share_of_its_oxygens_on_Hf": 0.42}}, "Si_O_Si_bridges": 38, "oxygens_on_one_Si": 20, "O_O_bonds": 0}, "structure_from_the_learned_potentials": {"cell_angstrom": [10.5, 10.5, 28.0], "elements": "O O O O O O Si O O O O Si O Si O O O O O O Si Si O O O Si O O Si Si O O Si O O O Si Si O O O Si O Si O Si O O O O O Si Si Si O O Si Si O Si O Si O Si O O O Si O O O Si O O O Hf O O O Hf Hf Hf O O O Hf Hf O O O O O O O O O O O Hf O O Hf O Hf O Hf O O Hf Hf O O Hf O O Hf Hf Hf O O O O O Hf Hf Hf O O O O O O Hf O O O Hf Hf O O Hf Hf O O O O Be Be O O O Ta Be O O O Be O O Be Be Ta O", "tags": "1000110101101101010001000110101111010011010010111001100011011011001000101211222212112122121222211111122121122121211221122221211112122112111222121111111111111111111", "positions_angstrom": [[5.487, 7.506, 17.265], [0.661, 9.747, 8.12], [6.392, 0.08, 5.855], [7.056, 6.276, 7.745], [7.121, 1.96, 14.442], [6.39, 4.788, 9.611], [3.548, 4.322, 8.367], [1.633, 1.099, 12.896], [1.014, 5.761, 5.497], [1.914, 8.106, 9.44], [6.264, 8.281, 13.152], [2.032, 4.522, 5.796], [5.313, 7.317, 9.348], [6.211, 8.618, 9.63], [0.21, 8.219, 6.002], [8.68, 2.096, 9.398], [8.786, 9.761, 6.845], [3.791, 5.298, 9.625], [6.623, 9.384, 8.269], [3.448, 2.837, 9.014], [7.683, 5.137, 8.676], [5.151, 9.379, 12.42], [4.848, 4.446, 7.398], [6.923, 8.059, 5.92], [3.56, 4.6, 5.144], [0.728, 6.918, 9.411], [3.16, 2.988, 14.29], [0.083, 6.417, 7.908], [1.756, 9.768, 9.291], [8.781, 2.547, 7.869], [7.651, 8.211, 10.24], [9.776, 8.523, 16.452], [2.665, 7.248, 15.324], [5.439, 6.14, 11.677], [0.452, 0.403, 5.742], [1.026, 3.006, 11.085], [10.4, 6.648, 6.298], [6.131, 1.59, 6.422], [1.1, 5.558, 10.275], [9.463, 5.846, 17.569], [1.228, 3.154, 5.347], [0.928, 4.573, 11.563], [7.602, 1.926, 6.982], [0.953, 1.858, 6.308], [10.155, 7.676, 10.401], [5.069, 4.354, 5.791], [8.743, 5.735, 9.725], [3.639, 9.095, 12.807], [8.196, 10.416, 13.322], [2.431, 1.623, 6.918], [10.278, 2.245, 7.362], [0.875, 1.415, 11.505], [6.97, 1.076, 13.087], [3.51, 1.493, 8.11], [5.62, 2.829, 5.47], [5.017, 1.381, 7.576], [8.685, 7.064, 10.622], [2.335, 4.357, 14.216], [8.871, 6.285, 5.812], [5.241, 5.87, 10.12], [1.203, 0.178, 10.516], [7.275, 6.494, 6.153], [9.766, 1.272, 11.778], [8.172, 8.549, 16.514], [2.263, 4.556, 7.408], [8.531, 4.134, 7.737], [5.479, 9.454, 10.824], [10.399, 9.663, 6.674], [6.222, 5.468, 5.398], [3.064, 0.186, 8.919], [9.16, 7.943, 13.996], [7.186, 9.444, 6.734], [3.03, 0.073, 15.132], [4.046, 10.262, 22.844], [2.199, 1.621, 16.952], [9.52, 7.613, 18.741], [9.282, 2.615, 20.842], [7.542, 7.822, 22.798], [7.548, 10.265, 22.846], [5.793, 3.863, 22.426], [4.278, 5.601, 17.624], [7.544, 1.204, 21.321], [2.62, 4.465, 17.78], [3.928, 1.689, 19.065], [4.043, 2.569, 22.793], [1.738, 1.69, 14.809], [4.048, 6.449, 21.32], [9.295, 0.085, 21.032], [3.955, 6.779, 19.204], [4.042, 5.012, 22.852], [0.592, 1.38, 19.255], [2.288, 2.609, 20.841], [0.548, 5.009, 22.856], [9.29, 7.863, 20.84], [5.797, 0.086, 21.029], [0.232, 3.541, 17.943], [0.447, 9.017, 18.809], [7.605, 6.461, 19.188], [2.061, 2.649, 18.663], [10.098, 1.591, 14.448], [0.738, 6.492, 19.164], [5.797, 9.114, 22.418], [5.791, 2.612, 20.838], [5.634, 8.755, 18.743], [7.543, 5.014, 22.856], [9.323, 2.116, 18.582], [5.631, 4.417, 18.442], [0.538, 2.567, 22.796], [9.292, 3.864, 22.43], [5.877, 2.311, 18.506], [5.796, 5.333, 21.036], [5.072, 2.127, 16.721], [7.545, 6.452, 21.326], [5.572, 0.292, 13.103], [2.081, 4.81, 12.692], [2.299, 9.111, 22.419], [0.549, 6.446, 21.324], [8.606, 2.49, 15.522], [2.252, 7.001, 16.923], [2.304, 7.858, 20.834], [7.537, 2.571, 22.799], [4.052, 7.82, 22.792], [9.296, 5.337, 21.044], [2.128, 8.083, 18.8], [4.045, 1.2, 21.318], [0.734, 5.188, 16.892], [5.732, 0.05, 17.991], [7.809, 8.837, 18.075], [3.602, 9.352, 18.263], [0.553, 7.817, 22.79], [7.545, 1.434, 19.27], [2.296, 5.331, 21.034], [9.296, 9.116, 22.424], [9.163, 1.177, 16.917], [7.881, 3.368, 17.484], [0.546, 10.258, 22.849], [7.433, 5.338, 17.524], [3.945, 0.543, 16.963], [7.746, 6.943, 16.242], [2.293, 0.083, 21.03], [0.544, 1.199, 21.323], [2.294, 3.863, 22.426], [2.923, 5.673, 14.968], [5.798, 7.862, 20.834], [8.711, 4.456, 15.022], [0.081, 6.298, 15.113], [6.587, 6.704, 12.496], [2.836, 9.433, 14.037], [4.173, 7.82, 15.124], [1.665, 8.309, 14.625], [7.122, 9.041, 15.364], [9.082, 5.895, 13.842], [10.407, 7.915, 15.066], [5.68, 5.46, 16.082], [1.094, 3.864, 15.242], [7.288, 1.861, 11.756], [9.489, 0.818, 13.225], [10.098, 4.962, 12.502], [6.968, 6.103, 13.981], [7.869, 8.958, 13.82], [8.502, 1.781, 10.844], [6.016, 7.201, 15.216], [8.179, 6.587, 12.082]]}, "structure_after_r2SCAN": {"cell_angstrom": [10.5, 10.5, 28.0], "elements": "O O O O O O Si O O O O Si O Si O O O O O O Si Si O O O Si O O Si Si O O Si O O O Si Si O O O Si O Si O Si O O O O O Si Si Si O O Si Si O Si O Si O Si O O O Si O O O Si O O O Hf O O O Hf Hf Hf O O O Hf Hf O O O O O O O O O O O Hf O O Hf O Hf O Hf O O Hf Hf O O Hf O O Hf Hf Hf O O O O O Hf Hf Hf O O O O O O Hf O O O Hf Hf O O Hf Hf O O O O Be Be O O O Ta Be O O O Be O O Be Be Ta O", "tags": "1000110101101101010001000110101111010011010010111001100011011011001000101211222212112122121222211111122121122121211221122221211112122112111222121111111111111111111", "positions_angstrom": [[5.472, 7.544, 17.141], [0.661, 9.747, 8.12], [6.392, 0.08, 5.855], [7.056, 6.276, 7.745], [7.106, 1.982, 14.37], [6.391, 4.783, 9.609], [3.548, 4.322, 8.367], [1.613, 1.042, 12.842], [1.014, 5.761, 5.497], [1.938, 8.094, 9.418], [6.259, 8.286, 13.097], [2.032, 4.522, 5.796], [5.316, 7.31, 9.332], [6.213, 8.61, 9.609], [0.21, 8.219, 6.002], [8.686, 2.1, 9.39], [8.786, 9.761, 6.845], [3.787, 5.299, 9.623], [6.623, 9.384, 8.269], [3.448, 2.837, 9.014], [7.683, 5.137, 8.676], [5.135, 9.379, 12.366], [4.848, 4.446, 7.398], [6.923, 8.059, 5.92], [3.56, 4.6, 5.144], [0.748, 6.915, 9.384], [3.141, 2.97, 14.201], [0.083, 6.417, 7.908], [1.768, 9.752, 9.27], [8.781, 2.547, 7.869], [7.657, 8.217, 10.219], [9.768, 8.536, 16.365], [2.642, 7.247, 15.214], [5.446, 6.146, 11.658], [0.452, 0.403, 5.742], [1.019, 2.99, 11.058], [10.4, 6.648, 6.298], [6.131, 1.59, 6.422], [1.104, 5.543, 10.228], [9.474, 5.841, 17.463], [1.228, 3.154, 5.347], [0.927, 4.562, 11.504], [7.602, 1.926, 6.982], [0.953, 1.858, 6.308], [10.177, 7.677, 10.378], [5.069, 4.354, 5.791], [8.748, 5.74, 9.712], [3.622, 9.089, 12.726], [8.172, 10.426, 13.254], [2.431, 1.623, 6.918], [10.278, 2.245, 7.362], [0.855, 1.395, 11.453], [6.935, 1.08, 13.027], [3.51, 1.493, 8.11], [5.62, 2.829, 5.47], [5.017, 1.381, 7.576], [8.703, 7.08, 10.58], [2.324, 4.343, 14.133], [8.871, 6.285, 5.812], [5.24, 5.865, 10.106], [1.177, 0.153, 10.483], [7.275, 6.494, 6.153], [9.747, 1.265, 11.73], [8.164, 8.583, 16.423], [2.263, 4.556, 7.408], [8.531, 4.134, 7.737], [5.486, 9.467, 10.786], [10.399, 9.663, 6.674], [6.222, 5.468, 5.398], [3.064, 0.186, 8.919], [9.147, 7.962, 13.925], [7.186, 9.444, 6.734], [3.018, 0.058, 15.046], [4.057, 10.27, 22.719], [2.206, 1.624, 16.852], [9.536, 7.623, 18.61], [9.294, 2.623, 20.718], [7.554, 7.83, 22.674], [7.559, 10.272, 22.722], [5.805, 3.871, 22.302], [4.283, 5.614, 17.497], [7.556, 1.212, 21.197], [2.622, 4.476, 17.671], [3.938, 1.705, 18.946], [4.055, 2.577, 22.669], [1.725, 1.676, 14.727], [4.06, 6.457, 21.196], [9.306, 0.093, 20.908], [3.967, 6.789, 19.083], [4.054, 5.02, 22.727], [0.603, 1.392, 19.14], [2.3, 2.617, 20.717], [0.56, 5.016, 22.732], [9.302, 7.871, 20.716], [5.808, 0.094, 20.905], [0.233, 3.534, 17.816], [0.461, 9.019, 18.704], [7.609, 6.465, 19.065], [2.066, 2.663, 18.539], [10.08, 1.595, 14.372], [0.749, 6.503, 19.049], [5.809, 9.122, 22.294], [5.802, 2.62, 20.714], [5.643, 8.77, 18.627], [7.555, 5.021, 22.731], [9.332, 2.102, 18.461], [5.629, 4.432, 18.327], [0.55, 2.574, 22.672], [9.304, 3.871, 22.306], [5.895, 2.33, 18.379], [5.808, 5.341, 20.912], [5.078, 2.135, 16.606], [7.556, 6.46, 21.202], [5.545, 0.283, 13.077], [2.083, 4.825, 12.622], [2.31, 9.119, 22.295], [0.56, 6.454, 21.199], [8.601, 2.501, 15.434], [2.238, 7.03, 16.816], [2.316, 7.866, 20.71], [7.549, 2.578, 22.675], [4.064, 7.827, 22.667], [9.308, 5.344, 20.92], [2.144, 8.096, 18.682], [4.056, 1.208, 21.194], [0.736, 5.185, 16.78], [5.752, 0.059, 17.867], [7.801, 8.853, 17.989], [3.616, 9.371, 18.169], [0.565, 7.825, 22.666], [7.552, 1.442, 19.157], [2.308, 5.339, 20.909], [9.307, 9.123, 22.3], [9.15, 1.158, 16.812], [7.874, 3.359, 17.387], [0.558, 10.266, 22.725], [7.441, 5.341, 17.404], [3.96, 0.55, 16.859], [7.735, 6.98, 16.166], [2.304, 0.091, 20.906], [0.555, 1.206, 21.199], [2.306, 3.87, 22.302], [2.891, 5.654, 14.917], [5.809, 7.869, 20.71], [8.716, 4.481, 14.98], [0.092, 6.32, 15.009], [6.605, 6.696, 12.45], [2.789, 9.454, 13.926], [4.156, 7.79, 15.008], [1.648, 8.319, 14.52], [7.11, 9.075, 15.281], [9.086, 5.905, 13.765], [10.402, 7.936, 14.966], [5.694, 5.485, 15.987], [1.07, 3.852, 15.14], [7.25, 1.846, 11.689], [9.478, 0.799, 13.164], [10.098, 4.943, 12.448], [6.977, 6.103, 13.925], [7.863, 8.97, 13.732], [8.486, 1.767, 10.815], [6.014, 7.238, 15.113], [8.191, 6.603, 12.04]]}, "run_times": ["melt and quench of 2 cells with the learned potential PET-MAD, 64 runs (163 atoms): 3,108 to 7,064 s each on 4 vCPUs (AMD EPYC).", "r²SCAN relaxation, 128 runs (163 atoms): 104 to 1,560 s each on 16 vCPUs (AMD EPYC, Intel Xeon).", "HSE06 single point, 4 runs (163 atoms): 369 to 661 s each on 16 vCPUs (AMD EPYC, Intel Xeon)."]}